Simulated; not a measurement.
{"formula": "RbFePaO5", "space_group": "C2/c", "property": "altermagnetism and spin splitting", "method": {"name": "r²SCAN+U (U = 2.5 eV on Fe)", "program": "dft", "known_error": "Its classing of a given order agreed with a second analysis for all 137 antiferromagnets in our tests, so it is as sure as the calculated order and structure."}, "notes": ["In the calculated order, spins are opposed in all of the Fe–Fe pairs at 4.08 Å and in none at 5.58 Å. The real crystal's pattern can be another.", "The values leave out spin–orbit coupling.", "The remaining notes are on the crystal's structure and ground state.", "Few compounds of Pa have been made, so a missing competing phase is likelier than usual.", "The ground state's band edges weren't searched for again with spin–orbit coupling, so its gap with that may be too wide. The ground state's two gaps alone don't show whether spin–orbit coupling has inverted the bands.", "In our tests on oxides, the gap in r²SCAN with a U missed measured ones by 0.5 eV on average, and was about as often too wide as too narrow.", "With spin–orbit coupling a gap in r²SCAN+U is usually too narrow, unless the bands are inverted, so it needn't be nearer the real one than the gap without.", "r²SCAN+U can choose the wrong magnetic order, or give one to a crystal that really has none."], "structure": {"cell": {"a": 7.957, "b": 10.155, "c": 7.962, "beta": 121.21}, "sites": [["Rb", "4e", 0, 0.3362, 0.25], ["Fe", "4e", 0, 0.6924, 0.25], ["Pa", "4a", 0, 0, 0], ["O", "4e", 0, 0.0713, 0.25], ["O", "8f", 0.0894, 0.1958, 0.6364], ["O", "8f", 0.1998, 0.4231, 0.8674]], "relaxed_in": "r²SCAN+U (U = 2.5 eV on Fe)", "starting_structure": "a calculated one from the Alexandria database"}, "values": {"is_altermagnet": false, "largest_spin_moment_within_a_sphere_μB": 3.18}, "ground_state": {"method": "r²SCAN+U", "program": "dft", "energy_above_hull_meV_per_atom": 162, "magnetic_order": "antiferromagnetic"}, "notes_on_the_results": {"notes": ["It isn't an altermagnet, since a translation takes one spin's atoms to the other's, which makes the two spins' bands the same at every k-point. None of the orders that were searched is one."]}}